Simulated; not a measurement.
{"formula": "LaHfPt", "space_group": "P4/nmm", "property": "relaxed structure and formation energy", "method": {"name": "r²SCAN", "program": "dft", "known_error": "On alloys and other crystals with few anions or none in our tests, it missed measured formation enthalpies by 0.05 eV per atom and volumes by 1.5% on average. Its competing phases and elements may have used one too. Put on one zero, their energies agreed within 0.13 meV per atom in nine of ten, but about one magnetic run in fifty ended in another state."}, "notes": ["A learned potential took the relaxation's first steps, and DFT finished it. No distortion of lower symmetry was looked for, except any that an order of spins or orbitals brings, so the crystal may be unstable against one.", "The values with spin–orbit coupling rest on a further run, with no atom moved. All the others leave it out.", "The hull is built from a list of measured and predicted phases of these elements, in the same method. Most of those were relaxed by a learned potential and then loosely by DFT, which in a few left the potential's cell as it was.", "In our tests the cohesive energies of 22 transition metals missed by 0.4 eV per atom on average, and a compound carries its elements' errors in proportion.", "The states at the Fermi level are averaged over about 0.1 eV.", "The formation energy is relative to double hcp La, hcp Hf and fcc Pt.", "Our list of phases has no other structure of this formula, so none was compared."], "values": {"formation_energy_eV_per_atom": -0.927, "energy_above_hull_meV_per_atom": 0, "cohesive_energy_eV_per_atom": 6.25, "band_gap_eV": 0.0, "states_at_fermi_level_per_eV_per_atom": 0.75, "unenhanced_sommerfeld_coefficient_mJ_per_K2_per_mol_of_atoms": 1.77, "density_g_per_cm3": 11.16, "volume_Å3_per_atom": 25.43, "magnetic_order": "none", "formation_energy_with_spin_orbit_eV_per_atom": -0.934, "band_gap_with_spin_orbit_eV": 0.0, "states_at_fermi_level_with_spin_orbit_per_eV_per_atom": 0.77, "dimensions_of_bonding": 3, "is_polar": false, "nearest_neighbours_Å": {"Hf–Pt": 2.7, "La–Pt": 2.96}, "neighbours": {"La": "5 Pt (1 at 2.96 and 4 at 3.57 Å), 4 Hf at 3.52 Å and 4 La at 3.71 Å", "Hf": "4 Pt at 2.70 Å, 4 Hf at 3.32 Å and 4 La at 3.52 Å [distorted cuboctahedron]", "Pt": "4 Hf at 2.70 Å and 5 La (1 at 2.96 and 4 at 3.57 Å)"}, "lowest_mixture_of_other_formulas": [{"formula": "Hf2Pt", "space_group": "Fd-3m", "share_of_atoms": 0.5, "formation_energy_eV_per_atom": -0.846, "structure_is_by_analogy": true}, {"formula": "La7Pt3", "space_group": "P6_3mc", "share_of_atoms": 0.37, "formation_energy_eV_per_atom": -0.844, "structure_is_from": "the Materials Project"}, {"formula": "La4Pt3", "space_group": "R-3c", "share_of_atoms": 0.13, "formation_energy_eV_per_atom": -1.126, "structure_is_from": "Alexandria"}], "energy_above_that_mixture_meV_per_atom": -45}, "structure": {"origin_choice": 2, "cell": {"a": 4.701, "c": 6.904}, "sites": [["La", "2c", 0.25, 0.25, 0.38], ["Hf", "2a", 0.75, 0.25, 0], ["Pt", "2c", 0.25, 0.25, 0.8087]], "relaxed_in": "r²SCAN", "before_relaxation": {"source": "a calculated one from the Alexandria database", "space_group": "P4/nmm", "origin_choice": 2, "cell": {"a": 4.697, "c": 6.953}, "sites": [["La", "2c", 0.25, 0.25, 0.3797], ["Hf", "2a", 0.75, 0.25, 0], ["Pt", "2c", 0.25, 0.25, 0.8074]]}}, "notes_on_the_results": {"notes": ["The relaxed crystal is itself among the listed phases, one from Alexandria.", "No lower state came from starting with parallel or opposed spins."]}, "run_times": {"relaxation_and_ground_state": ["The learned potential PET-MAD, first guess at the structure, which DFT may not use (6 atoms): 20 s on 4 vCPUs (AMD EPYC).", "r²SCAN single point, 12 runs: from 4 s (6 atoms, 216 k-points, light settings) to 52 s (12 atoms, 108 k-points, spin-polarised, light settings) on 4 vCPUs, summing to 4.6 min.", "r²SCAN relaxation (6 atoms, 256 k-points, 5 steps): 13 s on 4 vCPUs (Intel Xeon 6975P-C).", "r²SCAN single point with band energies (6 atoms, 294 k-points, bands at 157 k-points): 18 s on 4 vCPUs (Intel Xeon 6975P-C).", "r²SCAN single point with density of states (6 atoms, 108 k-points, 864-point k-mesh for the density of states): 11 s on 4 vCPUs (Intel Xeon 6975P-C).", "r²SCAN+SOC single point with density of states (6 atoms, 108 k-points, 864-point k-mesh for the density of states): 33 s on 4 vCPUs (Intel Xeon 6975P-C).", "Together these used 25 vCPU-minutes."]}}